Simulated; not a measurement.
{"material": "amorphous SiO₂/largely crystalline HfO₂ with an oxide layer of 50% Lu and 50% P", "family": "dipole layers between amorphous silica and largely crystalline hafnia", "design": {"dopant": "P", "codopant": "Lu", "share": 50}, "added_cations_1e14_per_cm2": {"Lu": 3.63, "P": 3.63}, "method": "Learned potentials made this structure. NEP89 quenched the two films, and PET-MAD relaxed them, and then, with every mass set to 25 u, melted the middle of the stack at 5000 K, held it at 3200 K for 4.5 ps, cooled it to 1400 K in 9 ps and then to 100 K, and relaxed it. r²SCAN at 500 eV (PAW, Γ point, dipole correction) then relaxed it for up to 12 steps, towards 0.12 eV/Å. Atoms tagged 0 stayed where the potentials put them, and those tagged 2 moved as one body. The undoped stacks' and crystalline oxides' values were calculated beforehand in the DFT code, with the same PAW files. A threshold shift is the vacuum step of a blank, which is the same stack with a layer of HfO₂, less this stack's. In trials with P alone, no chain of bonds joined the silica to the hafnia in 3 of 16 cells. The shift of such a cell is that of two separate faces with the oxide between them, and not of a bonded gate stack.", "check_against_measurements": "This method missed its check: for six elements, differences between mean shifts were 0.32 V off, where 0.25 was allowed and predicting no change gives 0.44. That supports a large change's direction, and not its size. The other quantities are unchecked. No measured shift was compared for Lu. No measured shift was compared for P.", "limits": "There is no silicon channel, gate metal or fixed charge, and the layer was put at the interface by hand. The potentials have no explicit long-range electrostatics. PET-MAD's energies favour large dipoles more than r²SCAN's do, so it probably exaggerates differences between layers. The slab's free faces can set its gap. The melt's height is fixed by an assumed volume for each oxide, which the added thickness mostly repeats.", "note": "This is one small glass. Its step scatters from glass to glass by 0.6 to 1.2 V, depending on the layer, so only the mean of many is a prediction. A state's shares are as the DFT code divides it among the atoms, and another division would give other shares.", "zero_of_the_shifts": "The blank only adds HfO₂ to HfO₂, which should shift nothing, yet its vacuum step lies 0.26 ± 0.05 V from that of the stack with no layer, for an unknown cause. So the zero of these shifts is unsure by about that much, and those from the blank were mostly more negative than the measured ones.", "threshold_shift_of_all_cells_V": {"mean": -0.295, "standard_error": 0.094, "cells": 126, "mean_from_the_stack_with_no_layer": -0.034}, "r2SCAN": {"vacuum_step_hafnia_less_silica_eV": -2.743, "slab_gap_eV": 3.692, "highest_filled_state_shares": {"Si": 0.04, "O": 0.9, "Hf": 0.0, "Lu": 0.06, "P": 0.0}, "lowest_empty_state_shares": {"Si": 0.0, "O": 0.37, "Hf": 0.63, "Lu": 0.0, "P": 0.0}, "threshold_shift_V": 0.811, "largest_force_left_eV_per_angstrom": 0.102, "dopants": {"Lu": {"effective_coordination_number": 5.14, "oxygen_bond_angstrom": 2.203, "share_of_its_oxygens_on_Si": 0.48, "share_of_its_oxygens_on_Hf": 0.29}, "P": {"effective_coordination_number": 3.94, "oxygen_bond_angstrom": 1.543, "share_of_its_oxygens_on_Si": 0.06, "share_of_its_oxygens_on_Hf": 0.62}}, "Si_O_Si_bridges": 44, "oxygens_on_one_Si": 8, "O_O_bonds": 0}, "structure_from_the_learned_potentials": {"cell_angstrom": [10.5, 10.5, 30.0], "elements": "Si O O O O Si Si O O O Si O Si O O Si Si O Si Si O O O O O O O Si O O Si O O O O O O O Si O Si Si O O Si O Si O O O O Si O O O O Si O O O Si O O Si O O Si O O Si Si Si O Hf Hf O O O O O O O O Hf O Hf O O O O O Hf O Hf O Hf O O O O O Hf Hf O O Hf Hf O O O O O Hf Hf O O O O Hf Hf O O O O Hf Hf O O O O Hf Hf O O Hf Hf O Hf Hf O O O Hf O Lu O O O O P P O O O O O O Lu P O P O O O Lu Lu O O", "tags": "000001011011011100101010101100101100001101100101011011011110000110100100221222121111112221212121122121112212111222111122122112111222222112212211111111111111111111111111", "positions_angstrom": [[2.89, 8.423, 5.945], [7.888, 6.806, 6.294], [8.286, 2.009, 7.272], [9.665, 8.575, 5.797], [4.387, 8.602, 5.37], [7.995, 1.614, 13.856], [6.776, 9.222, 8.827], [4.241, 3.365, 9.92], [0.489, 4.357, 12.903], [8.072, 8.752, 7.963], [10.488, 2.803, 12.729], [0.122, 5.495, 10.5], [1.938, 3.24, 7.012], [7.108, 10.289, 9.992], [7.956, 6.108, 12.986], [9.087, 5.747, 10.086], [1.843, 8.073, 8.486], [3.144, 2.26, 6.533], [8.304, 7.597, 12.29], [1.388, 6.0, 6.487], [2.069, 1.65, 10.292], [4.971, 0.527, 5.78], [2.279, 9.093, 12.707], [1.742, 9.541, 5.588], [8.101, 4.669, 10.803], [8.966, 5.626, 8.482], [8.706, 7.205, 10.73], [7.035, 5.086, 11.966], [0.643, 9.047, 7.945], [0.4, 2.81, 6.708], [0.443, 1.291, 10.284], [2.182, 4.626, 6.25], [4.207, 7.936, 11.638], [2.573, 1.36, 17.128], [7.006, 9.18, 5.535], [5.868, 2.868, 6.224], [1.496, 6.551, 8.019], [10.315, 5.756, 6.19], [2.565, 7.918, 11.592], [6.046, 7.985, 9.63], [8.16, 8.385, 6.369], [6.54, 0.602, 11.318], [6.305, 2.054, 10.66], [10.125, 0.452, 6.318], [8.85, 5.644, 6.858], [0.171, 10.404, 11.004], [0.329, 9.528, 6.408], [2.106, 8.191, 10.064], [4.987, 1.571, 8.284], [10.264, 2.532, 11.128], [1.873, 6.569, 12.143], [9.874, 1.693, 7.289], [0.763, 1.576, 13.376], [5.225, 0.04, 12.028], [2.157, 7.042, 5.51], [5.852, 5.946, 11.259], [5.719, 7.542, 11.13], [2.308, 4.213, 11.124], [6.789, 8.255, 12.148], [5.635, 9.435, 7.7], [4.702, 1.822, 6.691], [6.578, 3.609, 8.586], [3.113, 8.473, 7.562], [1.169, 5.179, 11.679], [6.512, 4.024, 12.992], [1.97, 3.516, 8.597], [2.658, 3.137, 9.998], [10.328, 1.296, 8.774], [8.047, 4.34, 6.394], [5.554, 2.641, 9.383], [7.188, 3.207, 7.116], [5.518, 9.542, 6.087], [3.457, 2.026, 22.802], [10.456, 0.556, 24.195], [1.263, 9.844, 17.696], [6.952, 2.025, 22.807], [5.202, 4.513, 24.572], [5.208, 6.954, 24.623], [5.357, 8.356, 21.046], [5.208, 9.762, 24.568], [1.948, 3.154, 20.723], [4.094, 3.1, 16.043], [8.804, 8.553, 20.972], [3.298, 4.712, 20.526], [0.773, 6.539, 16.582], [10.034, 4.83, 20.183], [10.454, 4.554, 22.615], [10.451, 7.277, 22.81], [10.462, 9.805, 22.611], [7.154, 0.302, 19.134], [1.709, 9.76, 24.566], [5.989, 9.942, 17.679], [3.454, 4.554, 22.617], [3.541, 8.518, 20.084], [10.455, 2.028, 22.809], [6.859, 4.373, 20.505], [9.161, 0.727, 20.615], [3.455, 7.275, 22.812], [8.703, 4.513, 24.571], [5.927, 5.32, 18.889], [6.959, 7.273, 22.804], [1.679, 2.696, 18.733], [7.411, 6.305, 17.988], [1.724, 8.73, 20.957], [1.709, 1.701, 24.619], [3.458, 0.555, 24.194], [5.456, 3.64, 17.607], [8.701, 6.958, 24.63], [9.003, 0.555, 14.673], [9.218, 1.278, 17.219], [2.506, 8.402, 18.193], [3.461, 9.8, 22.612], [6.955, 5.807, 24.199], [8.703, 3.143, 23.097], [3.662, 6.549, 19.773], [6.612, 7.079, 16.203], [4.632, 9.859, 19.103], [8.585, 3.351, 20.912], [6.954, 0.558, 24.198], [8.704, 8.393, 23.095], [7.804, 9.863, 16.5], [1.702, 4.51, 24.571], [8.709, 9.766, 24.563], [9.677, 4.749, 15.618], [8.578, 1.846, 19.171], [1.704, 8.391, 23.095], [8.237, 5.82, 20.028], [6.925, 8.174, 18.691], [1.202, 0.704, 19.201], [5.203, 1.706, 24.625], [5.204, 3.145, 23.097], [5.208, 8.391, 23.096], [1.699, 6.952, 24.625], [6.955, 9.803, 22.614], [10.45, 5.806, 24.2], [7.046, 9.285, 20.452], [3.496, 3.896, 18.614], [1.706, 3.143, 23.095], [3.452, 5.805, 24.202], [4.84, 8.803, 16.495], [8.703, 1.706, 24.624], [6.956, 4.551, 22.616], [10.473, 9.762, 20.504], [6.865, 2.948, 18.956], [4.262, 9.572, 13.523], [6.877, 4.596, 16.679], [10.436, 9.888, 16.118], [10.329, 9.04, 18.678], [1.344, 5.482, 19.758], [3.873, 1.596, 16.247], [9.07, 0.132, 16.183], [10.234, 3.134, 19.077], [3.861, 0.654, 15.065], [4.225, 6.346, 16.501], [9.348, 8.491, 13.044], [8.994, 2.869, 13.457], [7.045, 2.25, 14.943], [0.291, 10.032, 12.988], [5.137, 7.41, 15.854], [1.135, 4.24, 17.248], [0.001, 5.233, 16.772], [4.894, 7.647, 14.374], [5.141, 1.338, 17.196], [5.043, 3.681, 20.981], [2.517, 6.225, 17.822], [7.718, 4.318, 14.7], [9.478, 5.502, 17.984], [7.66, 0.786, 12.511]]}, "structure_after_r2SCAN": {"cell_angstrom": [10.5, 10.5, 30.0], "elements": "Si O O O O Si Si O O O Si O Si O O Si Si O Si Si O O O O O O O Si O O Si O O O O O O O Si O Si Si O O Si O Si O O O O Si O O O O Si O O O Si O O Si O O Si O O Si Si Si O Hf Hf O O O O O O O O Hf O Hf O O O O O Hf O Hf O Hf O O O O O Hf Hf O O Hf Hf O O O O O Hf Hf O O O O Hf Hf O O O O Hf Hf O O O O Hf Hf O O Hf Hf O Hf Hf O O O Hf O Lu O O O O P P O O O O O O Lu P O P O O O Lu Lu O O", "tags": "000001011011011100101010101100101100001101100101011011011110000110100100221222121111112221212121122121112212111222111122122112111222222112212211111111111111111111111111", "positions_angstrom": [[2.89, 8.423, 5.945], [7.888, 6.806, 6.294], [8.286, 2.009, 7.272], [9.665, 8.575, 5.797], [4.387, 8.602, 5.37], [7.98, 1.508, 13.83], [6.776, 9.222, 8.827], [4.238, 3.382, 9.9], [0.47, 4.269, 12.912], [8.072, 8.752, 7.963], [10.494, 2.708, 12.733], [0.126, 5.438, 10.503], [1.938, 3.24, 7.012], [7.129, 10.281, 9.979], [7.934, 6.006, 12.944], [9.098, 5.694, 10.076], [1.843, 8.073, 8.486], [3.144, 2.26, 6.533], [8.274, 7.514, 12.288], [1.388, 6.0, 6.487], [2.092, 1.597, 10.246], [4.971, 0.527, 5.78], [2.342, 8.957, 12.705], [1.742, 9.541, 5.588], [8.146, 4.571, 10.772], [8.966, 5.626, 8.482], [8.671, 7.134, 10.734], [7.046, 4.969, 11.894], [0.643, 9.047, 7.945], [0.4, 2.81, 6.708], [0.47, 1.236, 10.263], [2.182, 4.626, 6.25], [4.201, 7.762, 11.546], [2.61, 0.936, 16.892], [7.006, 9.18, 5.535], [5.868, 2.868, 6.224], [1.496, 6.551, 8.019], [10.315, 5.756, 6.19], [2.552, 7.802, 11.564], [6.074, 7.951, 9.6], [8.16, 8.385, 6.369], [6.505, 0.58, 11.27], [6.273, 2.044, 10.656], [10.125, 0.452, 6.318], [8.85, 5.644, 6.858], [0.219, 10.342, 10.99], [0.329, 9.528, 6.408], [2.077, 8.149, 10.07], [4.987, 1.571, 8.284], [10.289, 2.455, 11.135], [1.863, 6.472, 12.144], [9.874, 1.693, 7.289], [0.771, 1.484, 13.389], [5.193, -0.068, 11.902], [2.157, 7.042, 5.51], [5.888, 5.828, 11.154], [5.73, 7.416, 11.05], [2.294, 4.117, 11.151], [6.721, 8.142, 12.16], [5.635, 9.435, 7.7], [4.702, 1.822, 6.691], [6.578, 3.609, 8.586], [3.113, 8.473, 7.562], [1.153, 5.083, 11.684], [6.515, 3.909, 12.92], [1.97, 3.516, 8.597], [2.664, 3.097, 9.98], [10.328, 1.296, 8.774], [8.047, 4.34, 6.394], [5.546, 2.647, 9.37], [7.188, 3.207, 7.116], [5.518, 9.542, 6.087], [3.467, 1.457, 22.58], [10.466, -0.013, 23.973], [1.275, 9.303, 17.448], [6.962, 1.456, 22.584], [5.211, 3.944, 24.35], [5.217, 6.385, 24.4], [5.352, 7.694, 20.844], [5.218, 9.194, 24.346], [2.027, 2.571, 20.484], [4.171, 2.658, 15.841], [8.778, 8.073, 20.742], [3.326, 4.182, 20.312], [0.893, 6.243, 16.512], [10.058, 4.333, 19.953], [10.463, 3.985, 22.393], [10.461, 6.708, 22.587], [10.472, 9.236, 22.388], [7.317, -0.239, 18.954], [1.719, 9.191, 24.344], [6.09, 9.532, 17.47], [3.464, 3.985, 22.394], [3.57, 8.022, 19.864], [10.464, 1.459, 22.586], [6.856, 3.821, 20.291], [9.39, 0.301, 20.406], [3.465, 6.706, 22.59], [8.712, 3.944, 24.348], [5.928, 4.816, 18.737], [6.969, 6.704, 22.581], [1.722, 2.183, 18.51], [7.481, 5.8, 17.864], [1.738, 8.173, 20.736], [1.719, 1.132, 24.396], [3.467, -0.014, 23.971], [5.542, 3.161, 17.389], [8.71, 6.389, 24.408], [9.018, 0.389, 14.552], [9.33, 0.821, 17.092], [2.654, 7.974, 17.973], [3.471, 9.231, 22.389], [6.965, 5.238, 23.977], [8.713, 2.574, 22.875], [3.664, 6.054, 19.574], [6.771, 6.485, 15.874], [4.892, 9.344, 19.042], [8.622, 2.837, 20.691], [6.964, -0.011, 23.975], [8.714, 7.824, 22.872], [7.862, 9.49, 16.259], [1.712, 3.941, 24.348], [8.718, 9.197, 24.34], [9.716, 4.597, 15.49], [8.647, 1.353, 19.005], [1.714, 7.822, 22.872], [8.222, 5.3, 19.846], [6.978, 7.668, 18.422], [1.291, 0.148, 18.936], [5.212, 1.137, 24.403], [5.214, 2.576, 22.875], [5.218, 7.822, 22.874], [1.708, 6.383, 24.402], [6.965, 9.234, 22.392], [10.46, 5.237, 23.978], [6.964, 8.707, 20.203], [3.538, 3.416, 18.392], [1.715, 2.574, 22.873], [3.462, 5.236, 23.98], [5.08, 8.292, 16.302], [8.712, 1.137, 24.402], [6.966, 3.982, 22.393], [10.485, 9.197, 20.269], [6.882, 2.405, 18.766], [4.448, 9.228, 13.35], [7.045, 4.152, 16.653], [10.475, 9.503, 15.828], [10.369, 8.487, 18.424], [1.395, 4.929, 19.638], [3.923, 1.167, 16.059], [9.132, -0.227, 15.975], [10.295, 2.658, 18.837], [3.955, 0.206, 14.906], [4.394, 5.856, 16.323], [9.316, 8.405, 13.049], [8.985, 2.754, 13.44], [7.059, 2.114, 14.956], [0.338, 9.925, 12.966], [5.294, 6.9, 15.617], [1.204, 3.894, 17.037], [0.099, 4.942, 16.644], [4.946, 7.161, 14.174], [5.157, 0.877, 17.049], [5.059, 3.112, 20.782], [2.678, 5.716, 17.609], [7.722, 4.277, 14.609], [9.61, 5.126, 17.898], [7.589, 0.713, 12.494]]}, "run_times": ["melt and quench of 2 cells with the learned potential PET-MAD, 64 runs (168 atoms): 2,691 to 5,800 s each on 4 vCPUs (AMD EPYC, Intel Xeon).", "r²SCAN relaxation, 128 runs (168 atoms): 142 to 1,393 s each on 16 vCPUs (AMD EPYC, Intel Xeon).", "HSE06 single point, 4 runs (168 atoms): 432 to 876 s each on 16 vCPUs (AMD EPYC, Intel Xeon)."]}